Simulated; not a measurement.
{"step": "CH3C(O)CHC(CH2)O* → CH2C(O)CHC(CH2)O* + H*", "face": "Mo(321)", "about": "Part of a network of reactions for the thermal atomic layer deposition of Mo on itself. The slab was cut from the crystal at rev-vdW-DF2's lattice (a = 3.149 Å), and is 8.2 Å thick, with its lowest 45% of atoms held. It has narrow (110) terraces, between close-packed steps. In rev-vdW-DF2's tests of this slab with Cl, CO and an adatom, a finer k-mesh than the energies' moved an energy of adsorption by up to 0.02 eV (0.9%), a wider cell (where the site was the same) by 0.010 eV (0.5%), and more held layers by 0.007 eV (0.4%), where the percentages are of those energies' mean size.", "method": "Plane-wave PAW DFT in our DFT code. rev-vdW-DF2 made the structures and vibrations, from starts that learned potentials proposed, and r²SCAN+rVV10, optB88-vdW and RPBE are single points on those structures. optB88-vdW is close kin to rev-vdW-DF2, so their agreement shows little, and RPBE has no dispersion, so it binds large fragments too weakly. A star marks what is adsorbed. Each fragment is alone in its cell on a clean face, where a film that grows is crowded and rough. Energies are electronic, with no zero-point energy unless they say so. The slab is Mo66, with its lowest 30 atoms held, in a cell of 1.11 nm² by 25 Å, with a dipole correction. Its k-mesh is 2×2 shifted for structures and 3×3 for energies, which are extrapolated from a Gaussian smearing of 0.2 eV. Each energy had a search for lower electronic states. rev-vdW-DF2's also tested for a magnet, and the other methods have spin only where it found one. Wavenumbers are with the slab held still, so by the reduced mass the stretch of a bond to one of its atoms is too low, by up to about half where that atom is much the lighter. Reactants and products are each at their lowest found, and apart, from runs that aren't among those timed here. Atoms count as bonded within 1.22 times the sum of their covalent radii plus 0.1 Å, and hollows of different stacking aren't told apart.", "search": "The learned potential PET-MAD began 18 scans and 40 guesses with the bonds half made, and refined the lowest, which it also tried at 24 other places. Another learned potential climbed from 32 copies of the lowest tops. DFT tried 3 of the lowest paths, and a lower one may exist. Moves between sites and conformers are taken to be faster than the step. One calculator jumped between all these structures, which is the likely cause of any warning on its trajectory's energy.", "known_errors": ["Against 15 barriers of small molecules on Ru, Rh, Ir and NiAl, derived from measurements (three are those of functionals that match molecular beams, one of them RPBE), the mean absolute error was 0.41 eV (46% of the mean size) in rev-vdW-DF2, 0.50 (55%) in r²SCAN+rVV10, 0.35 (39%) in optB88-vdW and 0.16 (18%) in RPBE. On average rev-vdW-DF2 put the 7 from the gas 0.56 eV (77%) too low, the 5 splittings on the surface 0.29 eV (31%) too low and the 3 recombinations 0.28 eV (22%) too high. In rev-vdW-DF2, 29 differences between them of over 0.2 eV (0.87 on average) were 58% off, and 86% had the right sign. So rev-vdW-DF2 missed our pass mark (0.2 eV and 25%, with differences under 50% off and 85% right in sign). RPBE met it. Trends between faces are barely tested. No measured case had a halogen, a precursor or a large ligand, or was on Mo or a silicide.", "A random 162 steps were searched again on PET-MAD alone, about three times as hard and from another seed. In rev-vdW-DF2 its top was over 0.1 eV lower (about 14% of a typical barrier) in 24, and that much higher in 11. Only 10 of the lower ones were converged saddles that lead to the products, and those were at most 0.5 eV lower.", "As a test of the program alone, VASP made r²SCAN+rVV10 single points on the same structures for 1099 steps of smaller fragments without spin. Its barriers differed from our DFT code's by a mean 0.004 eV (0.6% of their mean size), and by at most 0.03."], "outcome": "The top is a saddle that was converged on DFT's forces, with a negative curvature along its mode. DFT relaxations from its two sides gave the structures before and after it. Those could stop at 0.05 eV/Å, so either may be a shelf and no true minimum.", "top_above_the_reactants_eV": {"rev-vdW-DF2": 0.55, "r²SCAN+rVV10": 0.56, "optB88-vdW": 0.6, "RPBE": 0.75, "range": "0.20 eV, 33% of their mean size (0.05 eV without RPBE)"}, "reaction_energy_eV": {"rev-vdW-DF2": -0.37, "r²SCAN+rVV10": -0.45, "optB88-vdW": -0.36, "RPBE": -0.2, "range": "0.25 eV, 72% of their mean size (0.09 eV without RPBE)", "signs": "agree"}, "rates": {"about": "By transition-state theory, at kT/h over the highest in free energy of the top and the two sides, with no tunnelling, diffusion or count of equivalent paths. Where two fragments meet, a constant is per site, and is to be multiplied by both coverages. The adsorbate's atoms vibrate harmonically on a rigid slab, with imaginary modes and those under 50 cm⁻¹ raised to that, which understates the entropy of what is loosely bound.", "°C": [200, 300, 400], "forward": {"rev-vdW-DF2_zero_point_change_to_the_top_eV": -0.12, "rev-vdW-DF2_prefactor_over_the_top_at_300_°C_per_s": "3.0e+12", "log10_rate_constant_per_s": {"rev-vdW-DF2": [7.9, 8.8, 9.3], "r²SCAN+rVV10": [7.8, 8.6, 9.2], "optB88-vdW": [7.4, 8.3, 9.0], "RPBE": [5.7, 6.9, 7.8], "range": [2.2, 1.9, 1.5], "range_without_RPBE": [0.5, 0.5, 0.3]}}, "backward": {"rev-vdW-DF2_zero_point_change_to_the_top_eV": 0.0, "rev-vdW-DF2_prefactor_over_the_top_at_300_°C_per_s": "5.5e+12", "log10_rate_constant_per_s": {"rev-vdW-DF2": [3.0, 4.7, 5.9], "r²SCAN+rVV10": [2.0, 3.9, 5.2], "optB88-vdW": [2.6, 4.4, 5.6], "RPBE": [2.6, 4.4, 5.6], "range": [1.0, 0.8, 0.7], "range_without_RPBE": [1.0, 0.8, 0.7]}}}, "in_rev-vdW-DF2": {"apart": {"CH3C(O)CHC(CH2)O*": "C to 2 Mo (×3); C to 1 Mo; O to 2 Mo (×2)", "CH2C(O)CHC(CH2)O*": "C to 2 Mo; C to 1 Mo (×4); O to 2 Mo (×2)", "H*": "H to 2 Mo"}, "along_the_path": {"before": {"eV_against_the_top_on_the_structures_mesh": -0.55, "parting_C9–H12_Å": 1.1, "bonded": "C to 2 Mo (×3); C to 1 Mo; O to 2 Mo (×2)"}, "top": {"eV_against_the_top_on_the_structures_mesh": 0.0, "parting_C9–H12_Å": 1.46, "bonded": "C to 2 Mo; C to 1 Mo (×4); O to 2 Mo (×2); H to 2 Mo"}, "after": {"eV_against_the_top_on_the_structures_mesh": -0.48, "parting_C9–H12_Å": 2.33, "bonded": "C to 2 Mo; C to 1 Mo (×4); O to 2 Mo (×2); H to 3 Mo"}}, "at_the_top": {"bonds_to_the_slab_Å": {"C1–Mo(s)": [2.38, 2.43], "C4–Mo(s)": [2.29], "O5–Mo(s)": [2.18, 2.19], "C6–Mo(s)": [2.47], "C8–Mo(s)": [2.34], "C9–Mo(s)": [2.47], "H12–Mo(s)": [1.88, 2.13], "O13–Mo(s)": [2.13, 2.24]}, "own_bonds_Å": {"C1–C4": 1.45, "C4–O5": 1.38, "C4–C6": 1.42, "C6–C8": 1.45, "C8–C9": 1.44, "C8–O13": 1.38}, "bader_charge_e": -1.93, "bader_charges_e": {"C1": -0.33, "C4": 0.42, "O5": -1.11, "C6": -0.15, "C8": 0.4, "C9": -0.11, "O13": -1.1}, "work_function_eV": {"clean": 4.45, "with_it": 4.21}, "d_band_centre_of_the_bonded_atoms_when_clean_eV": -0.18, "largest_move_of_a_slab_atom_Å": 0.18, "wavenumbers_cm-1": "841i 142 151 171 256 263 293 320 346 388 393 422 500 536 558 570 625 655 751 822 856 900 916 986 1030 1094 1156 1252 1268 1283 1364 1393 1456 1487 2805 2986 3027 3063 3071", "structure_Å": "C1 0.00 0.00 1.31; H2 -0.79 -0.69 1.64; H3 1.01 -0.37 1.61; C4 -0.23 1.40 1.59; O5 0.83 2.28 1.60; C6 -1.58 1.84 1.61; H7 -2.32 1.08 1.85; C8 -2.08 3.20 1.60; C9 -3.50 3.40 1.74; H10 -3.81 4.38 2.13; H11 -4.06 2.56 2.17; H12 -4.30 3.43 0.52; O13 -1.22 4.28 1.63; Mo(s) 1.21 -0.64 -0.70; Mo(s) -0.79 1.15 -0.62; Mo(s) 0.29 3.73 0.06; Mo(s) 2.24 1.77 0.02; Mo(s) -2.84 3.07 -0.61; Mo(s) -4.77 5.07 -0.76; Mo(s) -1.75 5.60 0.05"}}, "run_times": ["a search for a fragment's poses with the learned potential PET-MAD (79 atoms): 602 s on 16 vCPUs (AMD EPYC).", "a search for a step's saddles with the learned potential PET-MAD (79 atoms): 365 s on 16 vCPUs (AMD EPYC).", "rev-vdW-DF2 search for a saddle and its ends in our DFT code, with the learned potential PET-MAD choosing the steps (79 atoms): 851 s on 16 vCPUs (AMD EPYC).", "rev-vdW-DF2 relaxation of a slab in our DFT code (66 atoms): 29 s on 16 vCPUs (AMD EPYC).", "rev-vdW-DF2 single point on a slab in our DFT code, with a search for lower electronic states, 3 runs (66 to 79 atoms): 16 to 511 s each on 16 vCPUs (AMD EPYC, Intel Xeon).", "r²SCAN+rVV10 single point on a slab in our DFT code, with a search for lower electronic states, 2 runs (66 to 79 atoms): 117 to 167 s each on 16 vCPUs (AMD EPYC).", "optB88-vdW single point on a slab in our DFT code, with a search for lower electronic states, 2 runs (66 to 79 atoms): 36 to 67 s each on 16 vCPUs (AMD EPYC).", "RPBE single point on a slab in our DFT code, with a search for lower electronic states, 2 runs (66 to 79 atoms): 34 to 290 s each on 16 vCPUs (AMD EPYC, Intel Xeon).", "searches for saddles and their ends with a learned potential, and not DFT (79 atoms): 23 s on one shared H100.", "rev-vdW-DF2 force constants of an adsorbate by finite differences in our DFT code, 3 runs (79 atoms): 307 to 497 s each on 16 vCPUs (AMD EPYC)."]}